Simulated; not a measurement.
{"formula": "DyErO2Te", "space_group": "P2_1/m", "property": "effective masses", "method": {"name": "r²SCAN without spin–orbit coupling or phonons, as the bare bands' conductivity masses, averaged over each edge's carriers at 300 K", "program": "Our DFT code and BoltzTraP2 26.3.1", "known_error": "We have no test with 4f electrons in the core, and in our tests against HSE06 with spin–orbit coupling, r²SCAN's mean masses were 8% off for the electrons of 12 semiconductors and 13% off for the holes of nine, which were mostly too light."}, "notes": ["A carrier's mass is the harmonic mean over directions.", "The distance to the next band is the least at one k-point, among the states within 0.1 eV of the edge.", "Spin–orbit coupling on its heavy atoms can change the masses markedly.", "Real 4f levels, which are left out, can lie within the gap, and then take the place of a band edge.", "Coordinates of k are in the reciprocal axes of the conventional cell.", "The remaining notes are on the crystal's structure and ground state.", "Dy and Er are calculated as trivalent, with their 4f electrons held in the core, so those moments and levels are left out. Their PAW files are pslibrary's, regenerated with an added f projector that was set by agreement with VASP.", "The gap in r²SCAN is usually too narrow, but the 4f levels that are left out, above all Pr's and Tb's, can really lie inside a wide gap, and make the real one narrower still.", "With spin–orbit coupling a gap in r²SCAN is usually too narrow, so it needn't be nearer the real one than the gap without.", "The ground state's values with spin–orbit coupling are our DFT code's without it, plus the changes that VASP finds in r²SCAN, since our DFT code can't add it with our PAW files that hold 4f electrons in the core."], "caution": "The crystal's structure or ground state is in some doubt; see the notes after the results.", "structure": {"cell": {"a": 6.726, "b": 4.032, "c": 7.661, "beta": 106.57}, "sites": [["Dy", "2e", 0.1683, 0.25, 0.4217], ["Er", "2e", 0.1602, 0.25, 0.9115], ["O", "2e", 0.9816, 0.25, 0.6239], ["O", "2e", 0.9918, 0.25, 0.1196], ["Te", "2e", 0.5471, 0.25, 0.258]], "relaxed_in": "r²SCAN", "starting_structure": "a calculated one from the Alexandria database"}, "values": {"electron_mass_mₑ": 0.63, "electron_masses_by_direction_mₑ": {"at 11° from [10−1]": 0.41, "along b": 0.78, "at 18° from [101]": 0.96}, "electron_density_of_states_mass_mₑ": 1.1, "effective_density_of_conduction_states_at_300_K_per_cm3": 2.8e+19, "conduction_bottom_at": "near k = (0.5, 0.44, −0.5)", "distance_to_the_next_conduction_band_eV": 0.0, "hole_mass_mₑ": 0.56, "hole_masses_by_direction_mₑ": {"along b": 0.21, "at 7° from the normal to the ab plane": 1.9, "at 7° from a": 10}, "hole_density_of_states_mass_mₑ": 2.1, "effective_density_of_valence_states_at_300_K_per_cm3": 7.4e+19, "valence_top_at": "near k = (0.22, 0, −0.1)", "distance_to_the_next_valence_band_eV": 0.27}, "ground_state": {"method": "r²SCAN", "program": "our DFT code", "energy_above_hull_meV_per_atom": 0, "magnetic_order_without_4f_moments": "none"}, "notes_on_the_results": {"notes": ["The remaining notes are on the crystal's structure and ground state.", "The ground state's band edges weren't searched for again with spin–orbit coupling, so its gap with that may be too wide."]}, "run_times": {"this_property": ["Our DFT code, r²SCAN single point with band energies, 3 runs (10 atoms, 50 k-points): from 12 s (bands at 14 k-points) to 23 s (bands at 78 k-points) on 4 vCPUs (Intel Xeon), summing to 48 s.", "Our DFT code, r²SCAN single point with band energies, 4 runs (10 atoms, 50 k-points): from 9 s to 32 s (both of those: bands at 320 k-points) on 16 vCPUs (Intel Xeon), summing to 85 s.", "BoltzTraP2, band interpolation and Boltzmann transport (10 atoms, 4 bands, 581 irreducible k-points): 22 s on 4 vCPUs (AMD EPYC).", "Together these used 27 vCPU-minutes."]}}